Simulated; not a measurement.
{"formula": "Ag5Al", "space_group": "Cm", "property": "orbital make-up of the electronic states", "method": {"name": "r²SCAN, with Löwdin's projections of the states", "program": "our DFT code", "known_error": "In our tests on 61 crystals, our DFT code and VASP agreed within 0.05 eV on a centre and 1 point on a share nine times in ten, but another choice of orbitals often changes a share by 10 to 60% of itself, and typically moves a centre by 0.1 eV, or by 0.3 for an early metal's d and 0.7 for a metal's p."}, "notes": ["Our DFT code projects the states on free atoms' orbitals, made orthogonal by Löwdin's method, and our own script averages over energy, so counts and shares are approximate.", "A shell's centre is the mean energy of the middle 80% of its filled states, over all its element's atoms, and its marks are the means around their 10% and 90% points. Its count includes its share of the bonds, so a formally empty shell has one too.", "Energies are from the Fermi level, and states are counted down to −12 eV, or −17 for Al 3p. A shell may have gaps between its marks, so its centre is a mean and needn't be a level. Weight in a distant band can pull a mark far out, and the centre too.", "Densities of states are of both spins, and are converged to about 5%, except beside narrow peaks and in dips. Those at the Fermi level are averaged over about 0.1 eV, so beside a steep edge they take in its tail."], "caution": "Some of these results are doubtful; see the notes after them.", "values": {"filled_shells": {"Ag 4d": {"electrons_per_atom": 9.8, "centre_eV": -5.03, "lower_mark_eV": -6.4, "upper_mark_eV": -3.7}, "Al 3p": {"electrons_per_atom": 2.6, "centre_eV": -3.61, "lower_mark_eV": -7.0, "upper_mark_eV": -0.5}}, "states_at_the_fermi_level_per_eV_per_atom": 0.26, "mean_states_per_eV_per_atom_in_ranges_from_the_fermi_level": {"−1.5 to 0 eV": 0.27, "−0.3 to 0 eV": 0.26, "0 to 0.3 eV": 0.25, "0 to 1.5 eV": 0.26}, "shares_at_the_fermi_level_percent": {"Al 3p": 32, "Ag 4d": 14, "the rest": 54}, "states_at_the_fermi_level_per_eV_per_atom_of_its_element": {"Ag 4d": 0.043, "Al 3p": 0.49}}, "structure": {"cell": {"a": 10.585, "b": 2.918, "c": 6.82, "beta": 105.86}, "sites": [["Ag", "2a", 0, 0, 0], ["Ag", "2a", 0.0416, 0, 0.607], ["Ag", "2a", 0.3198, 0, 0.6789], ["Ag", "2a", 0.3746, 0, 0.2608], ["Ag", "2a", 0.6605, 0, 0.3356], ["Al", "2a", 0.711, 0, 0.9391]], "relaxed_in": "r²SCAN", "starting_structure": "a calculated one from the Alexandria database"}, "ground_state": {"method": "r²SCAN", "program": "our DFT code", "energy_above_hull_meV_per_atom": 29, "magnetic_order": "none"}, "notes_on_the_results": {"notes": ["Within 1.5 eV of the Fermi level the density of states, per eV and atom and averaged over about 0.1 eV, is highest (0.33) at the lower end of that range. Within 1.5 eV of the Fermi level it is lowest (0.23) at the upper end of that range.", "The rest of the states lies in shells that aren't named, such as most elements' outer s, or in no orbital, as between the atoms. At the Fermi level it is so large that the named shells are a poor description. Most metals' empty p shells aren't projected on, so their neighbours' counts and shares take in part of that weight."]}, "run_times": {"this_property": ["Our DFT code, r²SCAN single point with density of states (6 atoms, 1,014 k-points, 5,290-point k-mesh for the density of states): 57 s on 16 vCPUs (AMD EPYC)."]}}